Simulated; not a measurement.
{"formula": "Sr2IrPd3Sn4", "space_group": "P-4m2", "property": "surface energy and work function", "of": {"face": "(1 0 1)", "terminations": ["half a plane of Sr, with PdSn at 1.05 Å beneath it as cut", "half a plane of Sr, with IrSn at 1.05 Å beneath it as cut"]}, "method": {"name": "r²SCAN on a slab", "program": "dft", "known_error": "In our r²SCAN tests, work functions were 0.2 eV too low on average and up to 0.7 (37 faces of 16 crystals), and five elements' mean surface energies within 21% of measurement; compounds' are untested."}, "notes": ["The surface stress is rough: in our test on one face of a metal, it went from 0.8 to 1.9 N/m with the mesh and the thickness.", "The cut leaves half of one plane on each side, and a face that ends in a whole plane can have very different values.", "The cut breaks 14.7 Sr–Sn (3.49 to 3.63 Å), 11.0 Sr–Pd (3.47 to 3.55 Å), 5.5 Pd–Sn (2.65 to 2.73 Å), 3.7 Ir–Pd (3.21 Å), 3.7 Sn–Sn (3.21 Å), 3.7 Sr–Ir (3.55 Å) and 1.8 Ir–Sn (2.65 Å) bonds per nm², for the two new faces together.", "The slab's two sides differ, so its energy and stress are their means, and any pair of numbers is in the order of the terminations.", "The slab is bare and stoichiometric. A learned potential (PET-OMat) chose its cut and starting positions, from which r²SCAN relaxed it, with its middle held. A reconstruction may have been missed, and no other thickness was tried.", "The values leave out spin–orbit coupling."], "structure": {"cell": {"a": 4.541, "c": 11.115}, "sites": [["Sr", "2g", 0, 0.5, 0.2455], ["Ir", "1a", 0, 0, 0], ["Pd", "1b", 0.5, 0.5, 0], ["Pd", "2g", 0, 0.5, 0.6357], ["Sn", "1c", 0.5, 0.5, 0.5], ["Sn", "1d", 0, 0, 0.5], ["Sn", "2g", 0, 0.5, 0.8766]], "relaxed_in": "r²SCAN", "starting_structure": "a calculated one from the Alexandria database", "slab": {"atoms": 60, "thickness_A": 12.6, "surface_cell": {"a": 9.08, "b": 12.01, "gamma": 90.0}}}, "values": {"mean_surface_energy_J_per_m2": 0.96, "work_function_eV": [2.88, 2.88], "mean_tensile_surface_stress_averaged_over_directions_N_per_m": 0.6, "outer_atoms_move_out_from_slab_middle_A": [{"Sr": -0.32}, {"Sr": -0.24}]}, "ground_state": {"method": "r²SCAN", "program": "dft", "energy_above_hull_meV_per_atom": 18, "magnetic_order": "none"}, "notes_on_the_results": {"notes": ["Another cut of this face gives 0.96 J/m², as the mean of its two sides."]}, "run_times": {"this_property": ["The learned potential PET-OMat, first guess at the structure, which DFT may not use (10 atoms): 13 s on 4 vCPUs (Intel Xeon).", "The learned potential PET-OMat, screening and relaxations of candidate slabs, 3 runs (at most 112 atoms): from 30 s (1 face) to 6.0 min (13 faces) on 16 vCPUs (AMD EPYC), summing to 8.1 min.", "r²SCAN relaxation in a fixed cell, 5 runs (cell with vacuum): from 35 s (10 atoms, 64 k-points, 5 steps) to 4.2 min (60 atoms, 12 k-points, 5 steps) on 16 vCPUs (Intel Xeon), summing to 8.3 min.", "r²SCAN single point, 9 runs: from 18 s (10 atoms, 864 k-points) to 6.8 min (60 atoms, 30 k-points, cell with vacuum) on 16 vCPUs (Intel Xeon), summing to 18 min.", "r²SCAN single point (10 atoms, 144 k-points, cell with vacuum): 91 s on 4 vCPUs (Intel Xeon).", "Together these used 9.4 vCPU-hours.", "These runs were for 5 cuts of its faces together."]}}